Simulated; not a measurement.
{"step": "Ni(Me-amd)* → Ni* + Me-amd*", "abbreviations": {"Me-amd": "N,N'-dimethylacetamidinate, C4H9N2"}, "face": "NiAl(100)", "about": "Part of a network of reactions for the thermal atomic layer deposition of NiAl on itself. The slab was cut from the crystal at rev-vdW-DF2's lattice (a = 2.881 Å), and is 8.6 Å thick, with its lowest 57% of atoms held and Al outermost. In rev-vdW-DF2 its surface energy is 26% above that of the lowest face that was tried, (110), at chemical potentials midway between those of the film's equilibria with its two neighbouring solids. In rev-vdW-DF2's tests of this slab with Cl, CO and an adatom, a finer k-mesh than the energies' moved an energy of adsorption by up to 0.02 eV (1.4%), a wider cell (where the site was the same) by 0.007 eV (0.4%), and more held layers by 0.03 eV (1.9%), where the percentages are of those energies' mean size.", "method": "Plane-wave PAW DFT in our DFT code. rev-vdW-DF2 made the structures and vibrations, from starts that learned potentials proposed, and r²SCAN+rVV10, optB88-vdW and RPBE are single points on those structures. optB88-vdW is close kin to rev-vdW-DF2, so their agreement shows little, and RPBE has no dispersion, so it binds large fragments too weakly. A star marks what is adsorbed. Each fragment is alone in its cell on a clean face, where a film that grows is crowded and rough. Energies are electronic, with no zero-point energy unless they say so. The slab is Al48Ni36, with its lowest 48 atoms held, in a cell of 1.00 nm² by 27.5 Å, with a dipole correction. Its k-mesh is 2×2 shifted for structures and 3×3 shifted for energies, which are extrapolated from a Gaussian smearing of 0.2 eV. Each energy had a search for lower electronic states. rev-vdW-DF2's also tested for a magnet, and the other methods have spin only where it found one. Wavenumbers are with the slab held still, so by the reduced mass the stretch of a bond to one of its atoms is too low, by up to about half where that atom is much the lighter. Reactants and products are each at their lowest found, and apart, from runs that aren't among those timed here. Atoms count as bonded within 1.22 times the sum of their covalent radii plus 0.1 Å, and hollows of different stacking aren't told apart.", "search": "The learned potential PET-MAD began 32 scans, and refined the lowest, which it also tried at 24 other places. Another learned potential climbed from 32 copies of the lowest tops. DFT tried 1 of the lowest paths, and a lower one may exist. Moves between sites and conformers are taken to be faster than the step. One calculator jumped between all these structures, which is the likely cause of any warning on its trajectory's energy.", "known_errors": ["Against 15 barriers of small molecules on Ru, Rh, Ir and NiAl, derived from measurements (three are those of functionals that match molecular beams, one of them RPBE), the mean absolute error was 0.41 eV (46% of the mean size) in rev-vdW-DF2, 0.50 (55%) in r²SCAN+rVV10, 0.35 (39%) in optB88-vdW and 0.16 (18%) in RPBE. On average rev-vdW-DF2 put the 7 from the gas 0.56 eV (77%) too low, the 5 splittings on the surface 0.29 eV (31%) too low and the 3 recombinations 0.28 eV (22%) too high. In rev-vdW-DF2, 29 differences between them of over 0.2 eV (0.87 on average) were 58% off, and 86% had the right sign. So rev-vdW-DF2 missed our pass mark (0.2 eV and 25%, with differences under 50% off and 85% right in sign). RPBE met it. Trends between faces are barely tested. No measured case had a halogen, a precursor or a large ligand, or was on Mo or a silicide.", "In all 26 whole reactions that were checked against tabulated enthalpies (of metal halides, carbonyls and RuO₄), all four methods put the way from the gaseous precursor to the film too far uphill, by a mean 1.6 to 1.9 eV a molecule (47% to 57% of the mean size). Their spread doesn't show this error, and how it's shared among the steps is unknown.", "A random 162 steps were searched again on PET-MAD alone, about three times as hard and from another seed. In rev-vdW-DF2 its top was over 0.1 eV lower (about 14% of a typical barrier) in 24, and that much higher in 11. Only 10 of the lower ones were converged saddles that lead to the products, and those were at most 0.5 eV lower.", "As a test of the program alone, VASP made r²SCAN+rVV10 single points on the same structures for 1099 steps of smaller fragments without spin. Its barriers differed from our DFT code's by a mean 0.004 eV (0.6% of their mean size), and by at most 0.03."], "top_above_the_reactants_eV": {"r²SCAN+rVV10": 0.59, "optB88-vdW": 0.6, "RPBE": 0.5}, "reaction_energy_eV": {"rev-vdW-DF2": -0.22, "r²SCAN+rVV10": -0.07, "optB88-vdW": -0.31, "RPBE": -0.36, "range": "0.29 eV, 121% of their mean size (0.24 eV without RPBE)", "signs": "agree"}, "rates": {"about": "By transition-state theory, at kT/h over the highest in free energy of the top and the two sides, with no tunnelling, diffusion or count of equivalent paths. Where two fragments meet, a constant is per site, and is to be multiplied by both coverages. The adsorbate's atoms vibrate harmonically on a rigid slab, with imaginary modes and those under 50 cm⁻¹ raised to that, which understates the entropy of what is loosely bound.", "°C": [200, 300, 400], "forward": {"rev-vdW-DF2_zero_point_change_to_the_top_eV": -0.04, "rev-vdW-DF2_prefactor_over_the_top_at_300_°C_per_s": "1.5e+13", "log10_rate_constant_per_s": {"rev-vdW-DF2": [7.6, 8.6, 9.3], "r²SCAN+rVV10": [7.3, 8.4, 9.1], "optB88-vdW": [7.2, 8.3, 9.0], "RPBE": [8.2, 9.1, 9.8], "range": [1.0, 0.8, 0.8], "range_without_RPBE": [0.4, 0.3, 0.3]}}, "backward": {"rev-vdW-DF2_zero_point_change_to_the_top_eV": -0.04, "rev-vdW-DF2_prefactor_over_the_top_at_300_°C_per_s": "7.3e+12", "log10_rate_constant_per_s": {"rev-vdW-DF2": [4.9, 6.3, 7.3], "r²SCAN+rVV10": [6.2, 7.4, 8.2], "optB88-vdW": [3.6, 5.2, 6.4], "RPBE": [4.0, 5.6, 6.7], "range": [2.6, 2.2, 1.8], "range_without_RPBE": [2.6, 2.2, 1.8]}}}, "in_rev-vdW-DF2": {"apart": {"Ni(Me-amd)*": "Ni to 4 Al and 1 Ni; N to 1 Al; C to 1 Al; N to 2 Al", "Ni*": "Ni to 4 Al", "Me-amd*": "N to 2 Al (×2); C to 1 Al"}, "along_the_path": {"before": {"eV_against_the_top_on_the_structures_mesh": -0.13, "parting_Ni1–C8_Å": 2.17, "bonded": "Ni to 4 Al and 1 Ni; N to 2 Al (×2); C to 2 Al"}, "top": {"eV_against_the_top_on_the_structures_mesh": 0.0, "parting_Ni1–C8_Å": 2.56, "bonded": "Ni to 4 Al and 1 Ni; N to 2 Al; N to 1 Al"}, "after": {"eV_against_the_top_on_the_structures_mesh": -0.84, "parting_Ni1–C8_Å": 4.67, "bonded": "Ni to 4 Al; N to 1 Al (×2)"}}, "at_the_top": {"bonds_to_the_slab_Å": {"Ni1–Al(s)": [2.32, 2.37, 2.38, 2.38], "Ni1–Ni(s)": [2.71], "N6–Al(s)": [2.0, 2.12], "N12–Al(s)": [1.96]}, "own_bonds_Å": {"C2–N6": 1.49, "N6–C7": 1.45, "C7–C8": 1.5, "C7–N12": 1.36, "N12–C13": 1.46}, "bader_charge_e": -3.1, "bader_charges_e": {"Ni1": -1.68, "C2": 0.28, "N6": -1.45, "C7": 0.69, "C8": -0.01, "N12": -1.32, "C13": 0.31}, "work_function_eV": {"clean": 4.22, "with_it": 3.36}, "d_band_centre_of_the_bonded_atoms_when_clean_eV": -1.98, "largest_move_of_a_slab_atom_Å": 0.2, "wavenumbers_cm-1": "72i 89 113 131 154 166 167 186 219 233 253 267 290 313 365 390 462 513 578 750 913 973 981 1051 1078 1089 1092 1129 1200 1312 1348 1371 1387 1400 1420 1425 1433 1440 1458 2570 2833 2872 2899 2947 2964 2980 2991 3049", "structure_Å": "Ni1 0.00 0.00 1.25; C2 3.76 0.20 2.63; H3 3.06 0.87 3.16; H4 4.24 -0.48 3.35; H5 4.55 0.83 2.19; N6 3.10 -0.56 1.54; C7 2.14 -1.50 2.08; C8 1.29 -1.01 3.21; H9 1.86 -0.86 4.15; H10 0.87 0.02 3.00; H11 0.46 -1.69 3.42; N12 2.37 -2.82 1.87; C13 1.70 -3.76 2.76; H14 0.60 -3.80 2.59; H15 2.09 -4.77 2.56; H16 1.89 -3.52 3.82; Ni(s) -0.05 0.14 -1.46; Al(s) -2.06 -0.27 0.10; Al(s) 0.30 -1.89 -0.07; Al(s) 2.00 0.45 0.04; Al(s) -0.45 2.07 0.18; Al(s) 4.27 -1.05 -0.01; Al(s) 2.75 -3.44 0.04"}}, "run_times": ["a search for a fragment's poses with the learned potential PET-MAD (100 atoms): 918 s on 16 vCPUs (Intel Xeon).", "a search for a step's saddles with the learned potential PET-MAD (100 atoms): 1,478 s on 16 vCPUs (AMD EPYC).", "rev-vdW-DF2 search for a saddle and its ends in our DFT code, with the learned potential PET-MAD choosing the steps, 2 runs (100 atoms): 529 to 658 s each on 16 vCPUs (AMD EPYC, Intel Xeon).", "rev-vdW-DF2 relaxation of a slab in our DFT code (84 atoms): 53 s on 16 vCPUs (Intel Xeon).", "rev-vdW-DF2 single point on a slab in our DFT code, with a search for lower electronic states, 3 runs (84 to 100 atoms): 37 to 464 s each on 16 vCPUs (AMD EPYC, Intel Xeon).", "r²SCAN+rVV10 single point on a slab in our DFT code, with a search for lower electronic states, 2 runs (84 to 100 atoms): 130 to 298 s each on 16 vCPUs (AMD EPYC, Intel Xeon).", "optB88-vdW single point on a slab in our DFT code, with a search for lower electronic states, 2 runs (84 to 100 atoms): 35 to 73 s each on 16 vCPUs (AMD EPYC, Intel Xeon).", "RPBE single point on a slab in our DFT code, with a search for lower electronic states, 2 runs (84 to 100 atoms): 31 to 44 s each on 16 vCPUs (AMD EPYC, Intel Xeon).", "searches for saddles and their ends with a learned potential, and not DFT (100 atoms): 35 s on one shared H100.", "rev-vdW-DF2 force constants of an adsorbate by finite differences in our DFT code, 3 runs (100 atoms): 545 to 943 s each on 16 vCPUs (AMD EPYC, Intel Xeon)."]}